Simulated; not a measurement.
{"series": "A free film of antipolar orthorhombic (Pbca) ZrO2 with (010) faces, at its crystal's own lattice, bare", "what_changes": "the thickness", "about": "These values are gathered from the members' own records, and the series may have further members that aren't given here. A pair of members is compared in the methods that have both. The methods disagree on it if two put it in opposite orders, each by more than any stated margin, and it's otherwise too close to tell if one is within that margin. Signs are counted likewise. A percentage is null where the mean size is within the margin. Agreement between methods doesn't show that they're right.", "quantities": [{"quantity": "the mean surface energy of its two faces, in J/m²", "methods_and_checks": ["Single points, in VASP unless another code is named, on r²SCAN+rVV10 structures that the learned potential PET-MAD searched, at 0 K with static nuclei. One-shot HSE06 is HSE06's energy and levels on r²SCAN+rVV10's orbitals, without self-consistency. r²SCAN+rVV10's bare surface energies, as means over Wulff shapes, against 17 measured on oxides, nearly all by calorimetry on powders: 28% off on average (our mark is 25%), and 7 are too large in size; the changes between them are 79% off (mark 50%), and 37 of 49 go the right way. This missed our marks. The measurements disagree too: monoclinic ZrO2 has 3.45 J/m² by its heat of solution (Radha et al., 2009), and 1.93 by that of adsorbing water (Drazin and Castro, 2015). r²SCAN+rVV10's shifts of the outer atoms, against 18 from diffraction on TiO2, Al2O3, MgO and ZnO: 64% off on average (our mark is 40%), and 12 are too large in size; 16 of 18 have the right sign. This missed our marks. A search with twice the effort, from another seed, found a lower form, by over 0.02 J/m², in 0 of 40 bare films that keep their phase. The largest gain was 0.00 J/m², or 0% of their mean surface energy. The records give the forms so found, but a film with no such start may have missed as much."], "members": [{"member": "2 layers", "note": "It has left its phase, as it was cut."}, {"member": "4 layers", "note": "A film that we count as having left this phase is 0.20 J/m² lower in r²SCAN+rVV10. Any faces with which it leaves its phase are passed over, so its faces needn't be those that it has at other thicknesses.", "r²SCAN+rVV10": 1.934, "r²SCAN": 1.684, "PBEsol": 1.541, "LDA": 1.763, "one-shot HSE06": 1.511}, {"member": "5 layers", "note": "A film that we count as having left this phase is 0.18 J/m² lower in r²SCAN+rVV10. Any faces with which it leaves its phase are passed over, so its faces needn't be those that it has at other thicknesses.", "r²SCAN+rVV10": 1.977, "r²SCAN": 1.723, "PBEsol": 1.578, "LDA": 1.803, "one-shot HSE06": 1.55}, {"member": "6 layers", "note": "A film that we count as having left this phase is 0.05 J/m² lower in r²SCAN+rVV10.", "r²SCAN+rVV10": 1.975, "r²SCAN": 1.72, "PBEsol": 1.575, "LDA": 1.799, "one-shot HSE06": 1.545}, {"member": "8 layers", "note": "A triplet of the film was tried, and didn't converge.", "r²SCAN+rVV10": 1.977, "r²SCAN": 1.721, "PBEsol": 1.575, "LDA": 1.798, "one-shot HSE06": 1.545}], "agreement": {"margin": 0.02, "all methods": {"on_each_member's_sign": {"agree": 4, "disagree": 0}, "on_each_pair's_order": {"agree": 3, "disagree": 0, "too_close_to_tell": 3}}, "r²SCAN against r²SCAN+rVV10": {"on_each_member's_sign": {"agree": 4, "disagree": 0}, "on_each_pair's_order": {"agree": 3, "disagree": 0, "too_close_to_tell": 3}, "mean_difference": -0.254, "mean_absolute_difference_as_percent_of_the_mean_size": 12.9, "mean_absolute_difference_in_changes_between_members_as_percent_of_their_mean_size": 14.5}, "PBEsol against r²SCAN+rVV10": {"on_each_member's_sign": {"agree": 4, "disagree": 0}, "on_each_pair's_order": {"agree": 3, "disagree": 0, "too_close_to_tell": 3}, "mean_difference": -0.399, "mean_absolute_difference_as_percent_of_the_mean_size": 20.3, "mean_absolute_difference_in_changes_between_members_as_percent_of_their_mean_size": 21.4}, "LDA against r²SCAN+rVV10": {"on_each_member's_sign": {"agree": 4, "disagree": 0}, "on_each_pair's_order": {"agree": 3, "disagree": 0, "too_close_to_tell": 3}, "mean_difference": -0.175, "mean_absolute_difference_as_percent_of_the_mean_size": 8.9, "mean_absolute_difference_in_changes_between_members_as_percent_of_their_mean_size": 19.8}, "one-shot HSE06 against r²SCAN+rVV10": {"on_each_member's_sign": {"agree": 4, "disagree": 0}, "on_each_pair's_order": {"agree": 3, "disagree": 0, "too_close_to_tell": 3}, "mean_difference": -0.428, "mean_absolute_difference_as_percent_of_the_mean_size": 21.8, "mean_absolute_difference_in_changes_between_members_as_percent_of_their_mean_size": 22.9}}}, {"quantity": "the film's energy over the compound's usual crystal, in meV per cation", "methods_and_checks": ["Single points, in VASP unless another code is named, on r²SCAN+rVV10 structures that the learned potential PET-MAD searched, at 0 K with static nuclei. One-shot HSE06 is HSE06's energy and levels on r²SCAN+rVV10's orbitals, without self-consistency. r²SCAN+rVV10's bare surface energies, as means over Wulff shapes, against 17 measured on oxides, nearly all by calorimetry on powders: 28% off on average (our mark is 25%), and 7 are too large in size; the changes between them are 79% off (mark 50%), and 37 of 49 go the right way. This missed our marks. The measurements disagree too: monoclinic ZrO2 has 3.45 J/m² by its heat of solution (Radha et al., 2009), and 1.93 by that of adsorbing water (Drazin and Castro, 2015). r²SCAN+rVV10's shifts of the outer atoms, against 18 from diffraction on TiO2, Al2O3, MgO and ZnO: 64% off on average (our mark is 40%), and 12 are too large in size; 16 of 18 have the right sign. This missed our marks. A search with twice the effort, from another seed, found a lower form, by over 0.02 J/m², in 0 of 40 bare films that keep their phase. The largest gain was 0.00 J/m², or 0% of their mean surface energy. The records give the forms so found, but a film with no such start may have missed as much."], "members": [{"member": "2 layers", "note": "It has left its phase, as it was cut.", "r²SCAN+rVV10": 1240.9, "r²SCAN": 1076.4, "PBEsol": 979.1, "LDA": 1142.4, "one-shot HSE06": 962.2, "HSE06": 962.2}, {"member": "4 layers", "note": "A film that we count as having left this phase is 0.20 J/m² lower in r²SCAN+rVV10. Any faces with which it leaves its phase are passed over, so its faces needn't be those that it has at other thicknesses.", "r²SCAN+rVV10": 793.8, "r²SCAN": 712.5, "PBEsol": 656.6, "LDA": 730.7, "one-shot HSE06": 658.1}, {"member": "5 layers", "note": "A film that we count as having left this phase is 0.18 J/m² lower in r²SCAN+rVV10. Any faces with which it leaves its phase are passed over, so its faces needn't be those that it has at other thicknesses.", "r²SCAN+rVV10": 652.9, "r²SCAN": 590.4, "PBEsol": 545.2, "LDA": 602.7, "one-shot HSE06": 549.8}, {"member": "6 layers", "note": "A film that we count as having left this phase is 0.05 J/m² lower in r²SCAN+rVV10.", "r²SCAN+rVV10": 547.0, "r²SCAN": 497.8, "PBEsol": 460.5, "LDA": 505.4, "one-shot HSE06": 465.9}, {"member": "8 layers", "note": "A triplet of the film was tried, and didn't converge.", "r²SCAN+rVV10": 415.9, "r²SCAN": 383.6, "PBEsol": 355.7, "LDA": 385.6, "one-shot HSE06": 363.2}], "agreement": {"margin": 3.0, "all methods": {"on_each_member's_sign": {"agree": 5, "disagree": 0}, "on_each_pair's_order": {"agree": 10, "disagree": 0}}, "r²SCAN against r²SCAN+rVV10": {"on_each_member's_sign": {"agree": 5, "disagree": 0}, "on_each_pair's_order": {"agree": 10, "disagree": 0}, "mean_difference": -78.0, "mean_absolute_difference_as_percent_of_the_mean_size": 10.7, "mean_absolute_difference_in_changes_between_members_as_percent_of_their_mean_size": 15.6}, "PBEsol against r²SCAN+rVV10": {"on_each_member's_sign": {"agree": 5, "disagree": 0}, "on_each_pair's_order": {"agree": 10, "disagree": 0}, "mean_difference": -131.0, "mean_absolute_difference_as_percent_of_the_mean_size": 17.9, "mean_absolute_difference_in_changes_between_members_as_percent_of_their_mean_size": 23.9}, "LDA against r²SCAN+rVV10": {"on_each_member's_sign": {"agree": 5, "disagree": 0}, "on_each_pair's_order": {"agree": 10, "disagree": 0}, "mean_difference": -56.7, "mean_absolute_difference_as_percent_of_the_mean_size": 7.8, "mean_absolute_difference_in_changes_between_members_as_percent_of_their_mean_size": 8.3}, "one-shot HSE06 against r²SCAN+rVV10": {"on_each_member's_sign": {"agree": 5, "disagree": 0}, "on_each_pair's_order": {"agree": 10, "disagree": 0}, "mean_difference": -130.0, "mean_absolute_difference_as_percent_of_the_mean_size": 17.8, "mean_absolute_difference_in_changes_between_members_as_percent_of_their_mean_size": 26.7}}}, {"quantity": "the film's gap, in eV", "methods_and_checks": ["Single points, in VASP unless another code is named, on r²SCAN+rVV10 structures that the learned potential PET-MAD searched, at 0 K with static nuclei. One-shot HSE06 is HSE06's energy and levels on r²SCAN+rVV10's orbitals, without self-consistency. The crystals' ionisation energies in HSE06, one-shot or self-consistent, against 9 from photoemission on oxides and GaN: 7% off on average (our mark is 10%), and 3 are too large in size; the changes between them are 71% off (mark 50%), and 24 of 27 go the right way. This missed our marks. A search with twice the effort, from another seed, found a lower form, by over 0.02 J/m², in 0 of 40 bare films that keep their phase. The largest gain was 0.00 J/m², or 0% of their mean surface energy. The records give the forms so found, but a film with no such start may have missed as much. One-shot gaps are wider than self-consistent ones by 10% in TiO2, 32% in CeO2, and within 5% of them in our other compounds that had both."], "members": [{"member": "2 layers", "note": "It has left its phase, as it was cut.", "r²SCAN+rVV10": 4.18, "one-shot HSE06": 5.34, "HSE06": 5.25}, {"member": "4 layers", "note": "A film that we count as having left this phase is 0.20 J/m² lower in r²SCAN+rVV10. Any faces with which it leaves its phase are passed over, so its faces needn't be those that it has at other thicknesses.", "r²SCAN+rVV10": 3.69, "one-shot HSE06": 4.93}, {"member": "5 layers", "note": "A film that we count as having left this phase is 0.18 J/m² lower in r²SCAN+rVV10. Any faces with which it leaves its phase are passed over, so its faces needn't be those that it has at other thicknesses.", "r²SCAN+rVV10": 3.65, "one-shot HSE06": 4.89}, {"member": "6 layers", "note": "A film that we count as having left this phase is 0.05 J/m² lower in r²SCAN+rVV10.", "r²SCAN+rVV10": 3.62, "one-shot HSE06": 4.85}, {"member": "8 layers", "note": "A triplet of the film was tried, and didn't converge.", "r²SCAN+rVV10": 3.59, "one-shot HSE06": 4.83}], "agreement": {"margin": 0.05, "all methods": {"on_each_member's_sign": {"agree": 5, "disagree": 0}, "on_each_pair's_order": {"agree": 7, "disagree": 0, "too_close_to_tell": 3}}, "one-shot HSE06 against r²SCAN+rVV10": {"on_each_member's_sign": {"agree": 5, "disagree": 0}, "on_each_pair's_order": {"agree": 7, "disagree": 0, "too_close_to_tell": 3}, "mean_difference": 1.22, "mean_absolute_difference_as_percent_of_the_mean_size": 32.6, "mean_absolute_difference_in_changes_between_members_as_percent_of_their_mean_size": 13.6}}}, {"quantity": "the crystal's ionisation energy through the film's faces, as their mean, in eV", "methods_and_checks": ["Single points, in VASP unless another code is named, on r²SCAN+rVV10 structures that the learned potential PET-MAD searched, at 0 K with static nuclei. One-shot HSE06 is HSE06's energy and levels on r²SCAN+rVV10's orbitals, without self-consistency. The crystals' ionisation energies in HSE06, one-shot or self-consistent, against 9 from photoemission on oxides and GaN: 7% off on average (our mark is 10%), and 3 are too large in size; the changes between them are 71% off (mark 50%), and 24 of 27 go the right way. This missed our marks. A search with twice the effort, from another seed, found a lower form, by over 0.02 J/m², in 0 of 40 bare films that keep their phase. The largest gain was 0.00 J/m², or 0% of their mean surface energy. The records give the forms so found, but a film with no such start may have missed as much. One-shot gaps are wider than self-consistent ones by 10% in TiO2, 32% in CeO2, and within 5% of them in our other compounds that had both."], "members": [{"member": "2 layers", "note": "It has left its phase, as it was cut."}, {"member": "4 layers", "note": "A film that we count as having left this phase is 0.20 J/m² lower in r²SCAN+rVV10. Any faces with which it leaves its phase are passed over, so its faces needn't be those that it has at other thicknesses.", "r²SCAN+rVV10": 8.87, "one-shot HSE06": 9.63}, {"member": "5 layers", "note": "A film that we count as having left this phase is 0.18 J/m² lower in r²SCAN+rVV10. Any faces with which it leaves its phase are passed over, so its faces needn't be those that it has at other thicknesses.", "r²SCAN+rVV10": 8.93, "one-shot HSE06": 9.68}, {"member": "6 layers", "note": "A film that we count as having left this phase is 0.05 J/m² lower in r²SCAN+rVV10.", "r²SCAN+rVV10": 8.93, "one-shot HSE06": 9.68}, {"member": "8 layers", "note": "A triplet of the film was tried, and didn't converge.", "r²SCAN+rVV10": 8.93, "one-shot HSE06": 9.68}], "agreement": {"margin": 0.05, "one-shot HSE06 against r²SCAN+rVV10": {"on_each_member's_sign": {"agree": 4, "disagree": 0}, "on_each_pair's_order": {"agree": 0, "disagree": 0, "too_close_to_tell": 6}, "mean_difference": 0.753, "mean_absolute_difference_as_percent_of_the_mean_size": 8.4, "mean_absolute_difference_in_changes_between_members_as_percent_of_their_mean_size": null}}}, {"quantity": "the mean surface stress, in N/m", "methods_and_checks": ["Single points, in VASP unless another code is named, on r²SCAN+rVV10 structures that the learned potential PET-MAD searched, at 0 K with static nuclei. One-shot HSE06 is HSE06's energy and levels on r²SCAN+rVV10's orbitals, without self-consistency. It hasn't been checked against measurements. A search with twice the effort, from another seed, found a lower form, by over 0.02 J/m², in 0 of 40 bare films that keep their phase. The largest gain was 0.00 J/m², or 0% of their mean surface energy. The records give the forms so found, but a film with no such start may have missed as much."], "members": [{"member": "2 layers", "note": "It has left its phase, as it was cut."}, {"member": "4 layers", "note": "A film that we count as having left this phase is 0.20 J/m² lower in r²SCAN+rVV10. Any faces with which it leaves its phase are passed over, so its faces needn't be those that it has at other thicknesses.", "r²SCAN+rVV10": -3.31}, {"member": "5 layers", "note": "A film that we count as having left this phase is 0.18 J/m² lower in r²SCAN+rVV10. Any faces with which it leaves its phase are passed over, so its faces needn't be those that it has at other thicknesses.", "r²SCAN+rVV10": -3.21}, {"member": "6 layers", "note": "A film that we count as having left this phase is 0.05 J/m² lower in r²SCAN+rVV10.", "r²SCAN+rVV10": -3.31}, {"member": "8 layers", "note": "A triplet of the film was tried, and didn't converge.", "r²SCAN+rVV10": -3.32}]}]}